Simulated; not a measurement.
{"formula": "Pt4BiP", "space_group": "C2/m", "property": "electric field gradients and quadrupole couplings", "method": {"name": "r²SCAN", "program": "dft", "known_error": "In our tests on 74 crystals, 83 quadrupole couplings of various elements lay typically 10% from the measured ones, and within 25% four times in five, though small ones can be far off."}, "notes": ["The gradients are for atoms at rest. Vzz is the tensor's principal value of largest size. A coupling is the size of eQVzz/h, for the isotope's tabulated quadrupole moment Q (Stone, IAEA, INDC(NDS)-0833, 2021, and for Bi arXiv:2503.19488). A site's number counts its element's sites in the structure's order. The gradients are calculated with harder PAW data than usual, which can change the gradients at elements other than Bi by about a tenth.", "Spin–orbit coupling is left out, which can move the gradients at and beside Pt and Bi. In our tests it moved some heavy elements' by next to nothing, and Bi's in Bi₂Se₃ by over half."], "caution": "Some of these results are doubtful; see the notes after them.", "values": {"sites": {"Pt1": {"Vzz_1e21_V_per_m2": null}, "Pt2": {"Vzz_1e21_V_per_m2": null}, "Pt3": {"Vzz_1e21_V_per_m2": null}, "Bi": {"Vzz_1e21_V_per_m2": -31.2, "asymmetry": 0.71, "Vzz_axis": "at 28° to its shortest bond (to Pt)", "isotope": "209Bi", "quadrupole_coupling_size_MHz": 318, "highest_NQR_line_MHz": 50.8}, "P": {"Vzz_1e21_V_per_m2": -3.01, "asymmetry": 0.16}}}, "structure": {"cell": {"a": 10.467, "b": 5.771, "c": 7.654, "beta": 113.67}, "sites": [["Pt", "4g", 0, 0.2434, 0], ["Pt", "4i", 0.2536, 0, 0.247], ["Pt", "8j", 0.1024, 0.2408, 0.4148], ["Bi", "4i", 0.1802, 0, 0.7828], ["P", "4i", 0.4541, 0, 0.2058]], "relaxed_in": "r²SCAN", "starting_structure": "a calculated one from the Alexandria database"}, "ground_state": {"method": "r²SCAN", "program": "dft", "energy_above_hull_meV_per_atom": 75, "magnetic_order": "none"}, "notes_on_the_results": {"notes": ["In 10²¹ V/m², Vzz comes out as +19.3 (asymmetry 0.23) at Pt1, +6.72 (asymmetry 0.42) at Pt2 and −5.08 (asymmetry 0.87) at Pt3. That isn't given as a value, since it's what is left of large parts that cancel, on which our codes have disagreed.", "By Löwdin's projections, Bi's p orbital along the axis of Vzz holds 1.04 electrons, and the two across it 0.91 each on average. These counts move charge from anions to cations, so they compare only between sites with like neighbours, and to about 0.03 electron. In our tests an imbalance of under 0.2 electron followed the gradient poorly.", "At P, a coarser mesh of k-points may change the gradient by up to a quarter, or by 0.04 × 10²¹ V/m² where it is small.", "Where the asymmetry is near 1, Vzz's sign and axis say little."]}, "run_times": {"this_property": ["r²SCAN single point with electric field gradients, 2 runs (12 atoms, 800 eV cutoff): 43 s (968 k-points) and 47 s (486 k-points) on 16 vCPUs.", "r²SCAN single point (12 atoms, 486 k-points): 22 s on 16 vCPUs (Intel Xeon).", "Together these used 30 vCPU-minutes."]}}